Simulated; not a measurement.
{"formula": "Li2PuSbSe4", "space_group": "P2/m", "property": "refractive index and optical absorption", "method": {"name": "r²SCAN by independent particles, moved to HSE06's gap, without excitons, local fields, phonons or spin–orbit coupling", "program": "dft", "known_error": "We have no test on magnets, and in our tests on 54 other crystals with direct gaps over 1.2 eV, it missed the refractive index measured below the gap by 3% on average."}, "notes": ["Spin–orbit coupling, which is left out, splits a partly filled f shell, and may change the gap and this spectrum markedly.", "The onsets share the error of HSE06's gap. We have no test on such magnets, and in our tests on four magnetic dioxides of actinides HSE06 missed the measured gap by 0.3 eV on average.", "The remaining notes are on the crystal's structure and ground state.", "A partly filled 5f shell has several states in r²SCAN, and a calculation can end in one that is up to 0.1 eV per atom above the lowest, with another gap and another ranking of the magnetic orders.", "r²SCAN puts the filled 5f levels of plutonium too high and the empty ones too low, so the real gap may be much wider than r²SCAN's.", "With spin–orbit coupling a gap in r²SCAN is usually too narrow, so it needn't be nearer the real one than the gap without.", "r²SCAN can choose the wrong magnetic order, or give one to a crystal that really has none."], "caution": "Some of these results are doubtful; see the notes after them.", "values": {"refractive_index_at_long_wavelengths": 2.99, "electronic_permittivity": 8.92, "refractive_index_at_589_nm": 3.42, "refractive_index_at_589_nm_by_polarisation": {"nearly perpendicular to the bc plane": 3.22, "at 3° from c": 3.45, "along b": 3.57}, "birefringence_at_long_wavelengths": 0.231, "birefringence_at_589_nm": 0.352, "abbe_number": null, "onset_of_direct_absorption_at_1_per_μm_eV": 1.82, "onset_above_band_gap_eV": 0.49, "onset_of_direct_absorption_at_10_per_μm_eV": 2.74, "direct_absorption_at_589_nm_per_μm": 1.5, "efficiency_of_an_ideal_solar_cell_0.5_μm_thick_by_direct_absorption_percent": 18.4}, "structure": {"cell": {"a": 6.92, "b": 4.127, "c": 7.143, "beta": 110.36}, "sites": [["Li", "1a", 0, 0, 0], ["Li", "1f", 0, 0.5, 0.5], ["Pu", "1e", 0.5, 0.5, 0], ["Sb", "1g", 0.5, 0, 0.5], ["Se", "2m", 0.2437, 0, 0.7432], ["Se", "2n", 0.2445, 0.5, 0.2506]], "relaxed_in": "r²SCAN", "starting_structure": "a calculated one from the Alexandria database"}, "ground_state": {"method": "r²SCAN", "program": "dft", "energy_above_hull_meV_per_atom": 12, "magnetic_order": "antiferromagnetic"}, "notes_on_the_results": {"notes": ["Every transition is moved up by 0.62 eV, which makes the least direct gap 1.39 eV, as in HSE06. The band gap in HSE06 is 1.33 eV, and without phonons nothing is absorbed between the two.", "The transition across r²SCAN's least direct gap is forbidden or nearly so: its Kane energy 2|p|²/m is under 0.01 eV. The first transition at that point whose mean Kane energy is 1 eV or more lies 1.43 eV higher.", "Direct absorption that is under 1 per μm, but can still matter in a thick piece, begins at the least direct gap of 1.39 eV.", "Some polarisation reaches 1 per μm at 1.76 eV, and at 1.86 eV all of them do, a spread of 0.10 eV. The first polarisation lies along b and the last at 5° from a, 90° apart.", "Up to 8 eV, the mean ε₂, smoothed by 0.1 eV, has a peak of 16 at 4.3 eV.", "Light of 589 nm lies above the direct gap, so the index there is the real part of a complex one, which we haven't tested and which can change fast with the wavelength. The mean index rises by 0.4121 from 656 to 486 nm, for an Abbe number of 5.9, which doesn't count, since the crystal absorbs at or near those wavelengths.", "Sunlight (AM1.5G) offers 35.3 mA/cm² above the band gap of 1.33 eV, of which a film 500 nm thick on a mirror, with no reflection at its front, absorbs 19.7 by direct transitions. With only the radiative loss of a perfect absorber with that gap, a film's efficiency would be 18.4%.", "In a magnet one shift for all transitions is crude, and those within an ion's own shell, which colour many such crystals, are missing. With Pu, spin–orbit coupling could lower the edge by anything from almost nothing to about 1.2 eV, and no value from this spectrum is corrected for that. If p, d or f levels of Pu and Sb form a band edge, spin–orbit coupling mixes them, which can brighten a weak or forbidden transition, though not one that parity forbids, and can shrink the spread between polarisations. r²SCAN misplaces the f levels of Pu, so the transitions from or to them are unreliable.", "The remaining notes are on the crystal's structure and ground state.", "The ground state's moments on plutonium are the spins alone, without the orbital moments that spin–orbit coupling brings. The real moments on plutonium, and their order, may be quite different, or they may vanish."]}, "run_times": {"this_property": ["HSE06 single point with band energies, 2 runs (16 atoms, 3×3×3 k-mesh, bands at 7 k-points, spin-polarised): 13 to 16 min each on 16 vCPUs (Intel Xeon).", "PBEsol+U single point, 2 runs (16 atoms, 9 k-points, spin-polarised): 15 to 33 s each on 4 vCPUs (Intel Xeon).", "PBEsol+U search for the lowest filling of the orbitals (16 atoms, 9 k-points, spin-polarised, light settings): 2.0 min on 4 vCPUs (Intel Xeon).", "r²SCAN single point with independent-particle optics, 2 runs (16 atoms, 120 k-points, spin-polarised): 2.3 min (1 k-point for the optics, 48 empty bands) and 70 min (95 empty bands, k·p interpolation between the k-points) on 16 vCPUs (Intel Xeon).", "Together these used 27 vCPU-hours."]}}